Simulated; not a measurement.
{"formula": "BaDy2NiO5", "space_group": "Immm", "property": "band gap and magnetic moments under pressure", "method": {"name": "r²SCAN+U (U = 2.4 eV on Ni), from cells of slightly less and more volume with the shape and atoms relaxed, at 0 K", "program": "our DFT code", "known_error": "In our tests of r²SCAN on nine mostly stiff crystals without moments, the gap's dE/d ln V was on average 1.0 eV from the measured one and its dE/dP 7 meV per GPa, though a soft crystal's error per GPa can be many times that, and those tests say nothing of a magnet's slopes; none of those tests used our PAW files with 4f in the core."}, "notes": ["With 4f held in the core, the band edges are those of the other electrons, and the real crystal may have a 4f level between them.", "The remaining notes are on the crystal's structure and ground state.", "Dy is calculated as trivalent, with its 4f electrons held in the core, so their moment and levels are left out. Its PAW file is pslibrary's, regenerated with an added f projector that was set by agreement with VASP.", "In our tests on oxides of divalent Mn or Ni, the gap in r²SCAN with a U was mostly too narrow, by up to 1.8 eV.", "r²SCAN+U can choose the wrong magnetic order, or give one to a crystal that really has none."], "values": {"gap_slope_with_pressure_meV_per_GPa": -28.9, "gap_slope_with_log_volume_eV": 4.26, "least_direct_gap_slope_with_log_volume_eV": 3.32, "log_moment_slope_with_log_volume": 0.04, "hydrostatic_bulk_modulus_GPa": 147}, "structure": {"cell": {"a": 3.765, "b": 5.754, "c": 11.338}, "sites": [["Ba", "2a", 0, 0, 0], ["Dy", "4j", 0.5, 0, 0.2971], ["Ni", "2c", 0.5, 0.5, 0], ["O", "2d", 0.5, 0, 0.5], ["O", "8l", 0, 0.2399, 0.3505]], "relaxed_in": "r²SCAN+U (U = 2.4 eV on Ni)", "starting_structure": "a measured one from the Crystallography Open Database"}, "ground_state": {"method": "r²SCAN+U", "program": "our DFT code", "energy_above_hull_meV_per_atom": 5, "band_gap_eV": 2.69, "magnetic_order_without_4f_moments": "antiferromagnetic"}, "notes_on_the_results": {"notes": ["With 2% less and more volume (steps of 0.02 in ln V), and the shape and atoms relaxed, in the same magnetic order, the pressure changes by +3.08 and −2.82 GPa, which is a bulk modulus of 147 GPa. Each 1% of volume changes a by 0.30%, b by 0.37% and c by 0.33%.", "The r²SCAN+U gap changes by −88 meV when squeezed and by +82 meV when stretched, so dE/d ln V is 4.26 eV and dE/dP is −28.9 meV per GPa.", "The least direct gap changes by −68 meV when squeezed and by +64 meV when stretched, so its dE/d ln V is 3.32 eV and its dE/dP is −22.5 meV per GPa.", "The integral of the spin density's size, which is 0.23 μB per atom, changes by −0.09% when squeezed and by +0.08% when stretched, so d ln m/d ln V is 0.04."]}, "run_times": {"this_property": ["Our DFT code, r²SCAN+U relaxation in a fixed cell, 7 runs (18 atoms, 200 k-points, spin-polarised): from 32 s (2 steps) to 57 s (4 steps) on 16 vCPUs (AMD EPYC), summing to 5.3 min.", "Our DFT code, r²SCAN+U single point with band energies, 3 runs (18 atoms, 200 k-points, spin-polarised): from 23 s (bands at 48 k-points) to 34 s (bands at 45 k-points) on 16 vCPUs (AMD EPYC), summing to 81 s.", "Together these used 1.8 vCPU-hours."]}}